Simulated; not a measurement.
{"formula": "CrTiTaO6", "space_group": "P-31c", "property": "relaxed structure and formation energy", "method": {"name": "r²SCAN+U (U = 1 eV on Cr and 1.4 eV on Ti)", "program": "dft", "known_error": "On oxides and halides with a U in our tests, it missed measured formation enthalpies by 0.03 eV per atom and volumes by 1% on average. Its competing phases and elements may have used any of our builds. Put on one zero, their energies agreed within 0.13 meV per atom in nine of ten, but about one magnetic run in fifty ended in another state."}, "notes": ["A learned potential took the relaxation's first steps, and DFT finished it. No distortion of lower symmetry was looked for, except any that an order of spins or orbitals brings, so the crystal may be unstable against one.", "The values with spin–orbit coupling rest on a further run, with no atom moved and the spins started along c. All the others leave it out.", "The hull is built from a list of measured and predicted phases of these elements, in the same method. Most of those were relaxed by a learned potential and then loosely by DFT, which in a few left the potential's cell as it was.", "The energies of the metals with a U, and of O₂, F₂ and Cl₂, each have a shift that is fitted to measured formation enthalpies.", "The formation energy is relative to Cr's fitted energy, Ti's fitted energy, bcc Ta and O₂'s fitted energy.", "In our tests on oxides, the gap in r²SCAN with a U missed measured ones by 0.5 eV on average, and was about as often too wide as too narrow.", "r²SCAN+U can choose the wrong magnetic order, or give one to a crystal that really has none."], "values": {"formation_energy_eV_per_atom": -2.911, "energy_above_hull_meV_per_atom": 106, "band_gap_eV": 2.27, "gap_is_direct": false, "least_direct_gap_eV": 2.35, "density_g_per_cm3": 6.56, "volume_Å3_per_atom": 10.59, "magnetic_order": "antiferromagnetic", "kind_of_order_is_decided_in_this_method": true, "net_moment_μB_per_formula_unit": 0.0, "formation_energy_with_spin_orbit_eV_per_atom": -2.91, "band_gap_with_spin_orbit_eV": 2.26, "dimensions_of_bonding": 3, "is_polar": false, "nearest_neighbours_Å": {"Ti–O": 1.96, "Ta–O": 1.98, "Cr–O": 2.04}, "neighbours": {"Cr": "6 O at 2.04 Å [CrO₆ octahedron]", "Ti": "6 O at 1.96 Å [TiO₆ octahedron, angles 85 to 94°]", "Ta": "6 O at 1.98 Å [TaO₆ octahedron, angles 84 to 95°]", "O": "1 Ti at 1.96 Å, 1 Ta at 1.98 Å and 1 Cr at 2.04 Å"}, "shortest_distances_of_other_pairs_Å": {"Ti–Ta": 2.92, "Cr–Ti": 3.63, "Cr–Ta": 3.63}, "lowest_mixture_of_other_formulas": [{"formula": "CrTaO4", "space_group": "I4_1md", "share_of_atoms": 0.667, "formation_energy_eV_per_atom": -2.875, "structure_is_from": "the Materials Project"}, {"formula": "TiO2", "space_group": "I4_1/amd", "share_of_atoms": 0.333, "formation_energy_eV_per_atom": -3.301, "structure_is_from": "the Materials Project"}], "energy_above_that_mixture_meV_per_atom": 106}, "structure": {"cell": {"a": 5.049, "c": 8.636}, "sites": [["Cr", "2b", 0, 0, 0], ["Ti", "2c", "1/3", "2/3", 0.25], ["Ta", "2d", "2/3", "1/3", 0.25], ["O", "12i", 0.0028, 0.3386, 0.1291]], "relaxed_in": "r²SCAN+U (U = 1 eV on Cr and 1.4 eV on Ti)", "before_relaxation": {"source": "a calculated one from the Alexandria database", "space_group": "P-31c", "cell": {"a": 5.096, "c": 8.795}, "sites": [["Cr", "2b", 0, 0, 0], ["Ti", "2c", "1/3", "2/3", 0.25], ["Ta", "2d", "2/3", "1/3", 0.25], ["O", "12i", 0.003, 0.3402, 0.13]]}}, "notes_on_the_results": {"notes": ["Through its 6 O, Cr shares corners with 6 Ti and 6 Ta. Through its 6 O, Ti shares edges with 3 Ta, and corners with 6 Cr. Through its 6 O, Ta shares edges with 3 Ti, and corners with 6 Cr.", "Another structure of this formula, one from the Materials Project in space group P4_2nm, lies 106 meV per atom below the crystal. That structure has a formation energy of −3.017 eV per atom and 10.7 Å³ per atom, and is listed with 18 atoms in its primitive cell. On its own mesh of k-points, that structure's gap is 2.0 eV in r²SCAN+U (a full calculation may find another magnetic order, and a gap that differs by about 1 eV).", "The TiO₂ in the mixture lies 8 meV per atom below its usual form, which is in space group P4_2/mnm (COD 9001681).", "Occupations of the d shells' natural orbitals, out of 1 for each spin, with U = 1 eV on Cr and 1.4 eV on Ti: Cr, majority 0.98 × 2, 0.97, 0.28 × 2 and minority 0.22 × 2, 0.08, 0.07 × 2; Ti, 0.30 × 2, 0.17, 0.16 × 2 in both spins.", "The band gap is indirect, from a point near k = (0.4, −0.18, 0.25) to a point near k = (0.19, −0.09, 0.22). At their nearest, the two edges' k-points lie 0.27 Å⁻¹ apart. The least direct gap lies at a point near k = (0.32, −0.16, 0.3). Here k is in the reciprocal axes of the conventional cell."]}, "run_times": {"relaxation_and_ground_state": ["The learned potential PET-OMat, first guess at the structure, which DFT may not use (18 atoms): 8 s on 4 vCPUs (AMD EPYC).", "r²SCAN+U single point, 7 runs (18 atoms): from 5 s (75 k-points, light settings) to 16 s (108 k-points, spin-polarised, light settings) on 4 vCPUs (AMD EPYC), summing to 66 s.", "r²SCAN+U single point, 7 runs (spin-polarised): from 11 s (18 atoms, 320 k-points) to 32 s (72 atoms, 24 k-points, light settings) on 16 vCPUs (AMD EPYC), summing to 2.2 min.", "r²SCAN+U relaxation (18 atoms, 75 k-points, spin-polarised, 6 steps): 10 s on 16 vCPUs (AMD EPYC).", "r²SCAN+U single point with band energies, 3 runs (18 atoms, 320 k-points, spin-polarised): from 18 s (bands at 63 k-points) to 19 s (bands at 47 k-points) on 16 vCPUs (AMD EPYC), summing to 56 s.", "r²SCAN+U single point with band energies (18 atoms, 48 k-points, bands at 16 k-points, spin-polarised): 11 s on 4 vCPUs (AMD EPYC).", "r²SCAN+U+SOC single point with band energies (18 atoms, 48 k-points, bands at 16 k-points): 18 s on 16 vCPUs (AMD EPYC).", "Together these used 63 vCPU-minutes."]}}